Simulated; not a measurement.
{"property": "hyperfine couplings of a paramagnetic defect, as ESR and ENDOR would see them", "host": "monoclinic HfO₂", "formula": "HfO2", "defect": "S on a site of O next to Si on a site of Hf", "symbol": "S_O–Si_Hf", "charge": 1, "spin_S": "1/2", "lies_on": "site 1 of O's 2 kinds (4 Hf at a mean 2.20 Å in the crystal)", "method": "Every coupling is calculated by DFT, and not measured, in the plane-wave PAW program VASP 6.6.1 (a patched build), with the tensors as in Szász, Hornos, Marsman and Gali (Phys. Rev. B 88, 075202). Each is under its method's name: the screened hybrid HSE06; DD-PBE0, an unscreened hybrid with a share of 1/ε∞ = 0.22 of exact exchange (with ε∞ from r²SCAN in our DFT code); the meta-GGA r²SCAN; or the GGA PBEsol. With less exact exchange a trapped carrier tends to spread further. The cell has 144 sites, on r²SCAN's lattice from our DFT code, with the Γ point alone, a cutoff of 400 eV and the PAW files Hf_sv, O, S_GW and Si_GW. The starting structure and the spin came from an earlier search over sites, shapes and spins, in r²SCAN and HSE06 in our DFT code. HSE06 relaxed it at that spin, aiming at forces under 0.05 eV/Å. Each method was then made self-consistent at that one structure and spin, from HSE06's orbitals. The contact term includes VASP's perturbative term for the core's polarisation at O, which VASP finds with a GGA's potential in every method. It leaves out the frozen core's polarisation at Hf, S and Si. No quadrupole coupling is given for Hf, as the field gradient there depends too much on the PAW file or on spin–orbit coupling. The calculation is scalar-relativistic, with no spin–orbit coupling, and so has no g shift and no orbital term. It has no vibrations either. Nuclear spins, moments and abundances are from EasySpin's table, after Stone (IAEA INDC(NDS)-0658 and 0650).", "lab_check": "For nuclei other than transition-metal guests' own, the method passed its check against 73 measured couplings of 45 centres: HSE06's median error in a coupling's size was 7%, with 65 within 30%. DD-PBE0's was 7%, r²SCAN's 10% and PBEsol's 19%. HSE06's median error in 16 measured quadrupole couplings' sizes was 8%, and 58 of 71 centres had the point group of their source's model. Signs weren't checked, and many of the measured values were read from abstracts or from others' tables. Another 8 measured centres have no finished calculation.", "known_error": "In tests in HSE06 on a few centres, the largest coupling of the atom with the most spin changed by up to 7% in a cell twice as large (5 centres, in SiC, AlN, Si₃N₄ and HfO₂), by up to 3% with a higher cutoff and finer grids (9 centres), and by under 1% when relaxed further (10). In the first two of those tests, weaker couplings changed by up to 11% and 6%. All of those were at the Γ point. For five more centres in smaller cells of InGaZnO₄, In₂O₃ and ZnO, three of them at a mean-value point, the higher cutoff and finer grids changed none by over 4%. In narrower gaps the spin reaches further, and the errors are larger: for Se⁺ in Si, in PBEsol, 512 sites on a mesh changed the nearest Si's coupling by about 20%, and a weaker one by over a factor of two. Each PAW file was tested on a few small radicals or free ions, against all-electron X2C in PySCF in the same functional, with the coupling's operator by our own code. Each isotope below has VASP's error in a for the worst test with s-like spin, and for the worst with pure p or d spin, whose a comes from polarisation alone, where there was such a test. Those errors are percentages of the all-electron HSE06 value, and a positive one lies on the side away from zero. With p or d spin, much of r²SCAN's and PBEsol's difference from HSE06 in a is this error in the core's treatment, so b and the atoms' spins compare the functionals more fairly. The field gradients weren't tested in that way. Quadrupole couplings of B, Zn, Ga, Ge and In may be somewhat off. Searching 61 defects again, with three times the random moves, found a lower state at 7 of their 183 stable charges (4%).", "definitions": "Couplings are for H = S·A·I, with the state's whole spin S, and include the sign of the isotope's magnetic moment. The isotropic part a is the contact term. The axial part b is half of the dipolar principal value of largest size, so an axial tensor has a + 2b along its axis and a − b across it. At g = 2, 28.0 MHz splits a line by 1 mT. Vzz is the electric field gradient's principal value of largest size, and η is |Vxx − Vyy|/|Vzz|. In the methods other than HSE06, b and Vzz are from the principal values whose axes lie nearest to HSE06's. An atom's spin is the net spin, in electrons, of all the space that is nearer to it than to any other atom, so a vacancy's is shared among its neighbours. The parts by angular momentum are those within its PAW sphere, which misses much of a diffuse orbital and can take in some of a neighbour's. Places are in Å from the defect's middle. They and the axes are in the Cartesian frame of the primitive cell below. A small v is a vacancy.", "notes": ["In the search this charge was never the lowest, at any Fermi level in the gap, so it would be seen only out of equilibrium, as after light or irradiation.", "A list of an atom's neighbours stops at twelve, so more can lie within its range of lengths."], "structure_in_HSE06": {"in_words": "One S lies 0.61 Å from a 4-fold site of O, with 1 Si at 2.18 Å, 8 O at 2.35 to 3.04 Å and 3 Hf at 2.57 to 2.76 Å. One Si lies 0.66 Å from a 7-fold site of Hf, with 4 O at 1.66 to 1.83 Å and 1 S at 2.18 Å. Those two atoms are 2.18 Å apart.", "atoms_as_element_x_y_z_spin": ["S -0.44 -0.64 -0.76 0.49", "Si 0.44 0.64 0.76 -0.01", "O 1.10 1.81 -0.21 0.00", "O 0.89 1.04 2.33 0.00", "O 1.69 -0.60 0.77 0.01", "O -1.17 1.35 1.24 0.00", "O -1.29 1.45 -1.45 0.36", "Hf -1.89 -0.07 -2.80 0.02", "Hf -2.28 -2.30 0.07 0.00", "O -1.22 -1.41 1.75 0.01", "Hf 0.49 -2.75 -2.27 0.01", "O -2.89 -1.62 -1.90 0.01", "O -0.26 -1.28 -3.63 0.00", "Hf 2.55 -0.16 2.65 0.00"]}, "spin_on_all_atoms_by_element": {"HSE06": {"Hf": 0.03, "O": 0.48, "S": 0.49, "Si": -0.01}, "DD-PBE0": {"Hf": 0.04, "O": 0.48, "S": 0.48, "Si": -0.01}, "r²SCAN": {"Hf": 0.03, "O": 0.5, "S": 0.47, "Si": -0.01}, "PBEsol": {"Hf": 0.05, "O": 0.51, "S": 0.45, "Si": 0.0}}, "isotopes": {"³³S": {"I": "3/2", "γ/2π_MHz/T": 3.272, "Q_barn": -0.0678, "natural_abundance_percent": 0.76, "tests_on_radicals": {"with s-like spin": {"all_electron_a_in_HSE06_MHz": 230, "VASP's_error_percent": {"HSE06": 1, "r²SCAN": -3, "PBEsol": 3}}, "with pure p spin": {"all_electron_a_in_HSE06_MHz": 34.3, "VASP's_error_percent": {"HSE06": -1, "r²SCAN": -18, "PBEsol": 18}}, "VASP's_error_in_b_in_HSE06_percent": 0}}, "²⁹Si": {"I": "1/2", "γ/2π_MHz/T": -8.465, "natural_abundance_percent": 4.6832, "tests_on_radicals": {"with s-like spin": {"all_electron_a_in_HSE06_MHz": -416, "VASP's_error_percent": {"HSE06": 1, "r²SCAN": -5, "PBEsol": 2}}, "with pure p spin": {"all_electron_a_in_HSE06_MHz": -145, "VASP's_error_percent": {"HSE06": 3, "r²SCAN": -15, "PBEsol": 8}}, "VASP's_error_in_b_in_HSE06_percent": -1}}, "¹⁷O": {"I": "5/2", "γ/2π_MHz/T": -5.774, "Q_barn": -0.0256, "natural_abundance_percent": 0.038, "tests_on_radicals": {"with s-like spin": {"all_electron_a_in_HSE06_MHz": -275, "VASP's_error_percent": {"HSE06": 3, "r²SCAN": 15, "PBEsol": 6}}, "with pure p spin": {"all_electron_a_in_HSE06_MHz": -58.8, "VASP's_error_percent": {"HSE06": 5, "r²SCAN": 69, "PBEsol": 19}}, "VASP's_error_in_b_in_HSE06_percent": 2}}, "¹⁷⁷Hf": {"I": "7/2", "γ/2π_MHz/T": 1.728, "Q_barn": 3.37, "natural_abundance_percent": 18.6, "tests_on_radicals": {"with pure d spin": "none", "with s-like spin": {"all_electron_a_in_HSE06_MHz": 511, "VASP's_error_percent": {"HSE06": 10, "r²SCAN": 10, "PBEsol": 12}}, "VASP's_error_in_b_in_HSE06_percent": -7}}}, "about_the_shells": "No symmetry was imposed on the runs. The approximate point group has those of the crystal's operations that keep the nearby atoms within 0.07 Å (0.2 Å in a flexible network, if its bonds match), and the main spins and their couplings within 15%, in HSE06 or on a mesh if one was run. Spins and tensors are averaged over it, since the supercell and its k-point often have less symmetry than the defect. Where they split like nuclei by more than that, the group found is too low. A shell is the nuclei of one element that lie about as far from the defect's middle and whose principal values match within about 5% of the largest, by symmetry or by chance. Its values are their mean, and its place, neighbours and axis are those of one of them. Only the defect's own atoms, those with the most spin and the most strongly coupled are given, and none that lies nearly as close to the defect's image in the next cell. The values are for one frozen structure, whose spin can be gathered on fewer atoms than ESR finds. A real centre that hops or tunnels between like distortions shows their average, and one on another of the host's sites may differ.", "approximate_point_group": "C1", "shells": [{"nucleus": "³³S", "count": 1, "role": "the defect's own and the one with the most spin in HSE06", "place_Å": "-0.44 -0.64 -0.76", "neighbours": "1 Si at 2.18 Å, 1 O at 2.35 Å and 3 Hf at 2.57 to 2.76 Å", "spin_on_each_atom": {"HSE06": 0.488, "DD-PBE0": 0.485, "r²SCAN": 0.472, "PBEsol": 0.447}, "spin_in_its_sphere_in_HSE06": {"s": 0.014, "p": 0.318, "d": 0.004}, "isotropic_a_MHz": {"HSE06": 33.7, "DD-PBE0": 31.1, "r²SCAN": 52.8, "PBEsol": 28.8}, "axial_b_MHz": {"HSE06": 52.0, "DD-PBE0": 51.7, "r²SCAN": 49.7, "PBEsol": 47.4}, "principal_values_in_HSE06_MHz": [138, -18.6, -18.0], "axis_of_b_in_HSE06": "-0.50 0.76 -0.42", "quadrupole_coupling_eQVzz/h_MHz": {"HSE06": -26.0, "DD-PBE0": -25.8, "r²SCAN": -24.1, "PBEsol": -23.2}, "η_in_HSE06": 0.93}, {"nucleus": "²⁹Si", "count": 1, "role": "the defect's own", "place_Å": "0.44 0.64 0.76", "from_the_nearest_atom_with_the_most_spin_Å": 2.18, "neighbours": "4 O at 1.66 to 1.83 Å and 1 S at 2.18 Å", "spin_on_each_atom": {"HSE06": -0.005, "DD-PBE0": -0.005, "r²SCAN": -0.006, "PBEsol": -0.004}, "spin_in_its_sphere_in_HSE06": {"s": -0.001, "p": -0.002, "d": -0.001}, "isotropic_a_MHz": {"HSE06": 8.0, "DD-PBE0": 7.77, "r²SCAN": 8.63, "PBEsol": 6.32}, "axial_b_MHz": {"HSE06": 0.44, "DD-PBE0": 0.43, "r²SCAN": 0.5, "PBEsol": 0.33}, "principal_values_in_HSE06_MHz": [8.88, 7.93, 7.18]}, {"nucleus": "¹⁷O", "count": 1, "place_Å": "-1.29 1.45 -1.45", "from_the_nearest_atom_with_the_most_spin_Å": 2.35, "neighbours": "3 Hf at 2.12 to 2.19 Å and 1 S at 2.35 Å", "spin_on_each_atom": {"HSE06": 0.358, "DD-PBE0": 0.355, "r²SCAN": 0.347, "PBEsol": 0.322}, "spin_in_its_sphere_in_HSE06": {"s": 0.012, "p": 0.309}, "isotropic_a_MHz": {"HSE06": -83.1, "DD-PBE0": -79.9, "r²SCAN": -95.2, "PBEsol": -58.2}, "core's_part_of_a_in_HSE06_MHz": 50.5, "axial_b_MHz": {"HSE06": -59.1, "DD-PBE0": -58.6, "r²SCAN": -57.0, "PBEsol": -50.7}, "principal_values_in_HSE06_MHz": [-201, -24.2, -23.7], "axis_of_b_in_HSE06": "-0.40 0.79 -0.46", "quadrupole_coupling_eQVzz/h_MHz": {"HSE06": -5.24, "DD-PBE0": -5.19, "r²SCAN": -4.94, "PBEsol": -4.4}, "η_in_HSE06": 0.1}, {"nucleus": "¹⁷O", "count": 1, "place_Å": "1.16 -3.30 -0.31", "from_the_nearest_atom_with_the_most_spin_Å": 3.14, "neighbours": "3 Hf at 2.03 to 2.15 Å", "spin_on_each_atom": {"HSE06": 0.027, "DD-PBE0": 0.028, "r²SCAN": 0.029, "PBEsol": 0.032}, "spin_in_its_sphere_in_HSE06": {"s": 0.001, "p": 0.019}, "isotropic_a_MHz": {"HSE06": -6.18, "DD-PBE0": -5.97, "r²SCAN": -7.54, "PBEsol": -4.48}, "core's_part_of_a_in_HSE06_MHz": 3.14, "axial_b_MHz": {"HSE06": -3.91, "DD-PBE0": -3.96, "r²SCAN": -4.35, "PBEsol": -4.34}, "principal_values_in_HSE06_MHz": [-14.0, -2.32, -2.21], "axis_of_b_in_HSE06": "-0.59 0.81 0.01", "quadrupole_coupling_eQVzz/h_MHz": {"HSE06": -0.65, "DD-PBE0": -0.62, "r²SCAN": -0.55, "PBEsol": -0.57}, "η_in_HSE06": 0.57}, {"nucleus": "¹⁷⁷Hf", "count": 1, "place_Å": "-1.89 -0.07 -2.80", "from_the_nearest_atom_with_the_most_spin_Å": 2.57, "neighbours": "6 O at 1.99 to 2.22 Å and 1 S at 2.57 Å", "spin_on_each_atom": {"HSE06": 0.018, "DD-PBE0": 0.018, "r²SCAN": 0.019, "PBEsol": 0.021}, "spin_in_its_sphere_in_HSE06": {"p": 0.002, "d": 0.007}, "isotropic_a_MHz": {"HSE06": 4.28, "DD-PBE0": 4.47, "r²SCAN": 5.75, "PBEsol": 6.03}, "axial_b_MHz": {"HSE06": 4.24, "DD-PBE0": 4.3, "r²SCAN": 4.4, "PBEsol": 4.69}, "principal_values_in_HSE06_MHz": [12.8, 0.54, -0.47], "axis_of_b_in_HSE06": "0.63 -0.35 0.69"}, {"nucleus": "¹⁷O", "count": 1, "place_Å": "-2.97 3.57 -1.90", "from_the_nearest_atom_with_the_most_spin_Å": 5.04, "neighbours": "3 Hf at 2.04 to 2.14 Å", "spin_on_each_atom": {"HSE06": 0.018, "DD-PBE0": 0.018, "r²SCAN": 0.022, "PBEsol": 0.024}, "spin_in_its_sphere_in_HSE06": {"s": 0.001, "p": 0.015}, "isotropic_a_MHz": {"HSE06": -3.42, "DD-PBE0": -3.35, "r²SCAN": -4.78, "PBEsol": -2.87}, "core's_part_of_a_in_HSE06_MHz": 2.5, "axial_b_MHz": {"HSE06": -3.12, "DD-PBE0": -3.18, "r²SCAN": -3.71, "PBEsol": -3.86}, "principal_values_in_HSE06_MHz": [-9.66, -0.35, -0.25], "axis_of_b_in_HSE06": "-0.64 0.76 0.04", "quadrupole_coupling_eQVzz/h_MHz": {"HSE06": 0.79, "DD-PBE0": 0.74, "r²SCAN": 0.54, "PBEsol": 0.47}, "η_in_HSE06": 0.53}, {"nucleus": "¹⁷O", "count": 1, "place_Å": "1.69 -0.60 0.77", "from_the_nearest_atom_with_the_most_spin_Å": 2.62, "neighbours": "1 Si at 1.76 Å and 2 Hf at 2.12 to 2.19 Å", "spin_on_each_atom": {"HSE06": 0.014, "DD-PBE0": 0.015, "r²SCAN": 0.018, "PBEsol": 0.021}, "spin_in_its_sphere_in_HSE06": {"s": 0.001, "p": 0.01}, "isotropic_a_MHz": {"HSE06": -4.23, "DD-PBE0": -4.22, "r²SCAN": -4.96, "PBEsol": -4.21}, "core's_part_of_a_in_HSE06_MHz": 1.7, "axial_b_MHz": {"HSE06": -2.46, "DD-PBE0": -2.53, "r²SCAN": -3.07, "PBEsol": -3.29}, "principal_values_in_HSE06_MHz": [-9.16, -1.92, -1.62], "axis_of_b_in_HSE06": "0.75 0.39 0.54", "quadrupole_coupling_eQVzz/h_MHz": {"HSE06": -3.74, "DD-PBE0": -3.71, "r²SCAN": -3.54, "PBEsol": -3.37}, "η_in_HSE06": 0.28}, {"nucleus": "¹⁷O", "count": 1, "place_Å": "-1.22 -1.41 1.75", "from_the_nearest_atom_with_the_most_spin_Å": 2.74, "neighbours": "3 Hf at 2.04 to 2.18 Å", "spin_on_each_atom": {"HSE06": 0.011, "DD-PBE0": 0.011, "r²SCAN": 0.013, "PBEsol": 0.015}, "spin_in_its_sphere_in_HSE06": {"s": 0.001, "p": 0.008}, "isotropic_a_MHz": {"HSE06": -5.03, "DD-PBE0": -5.0, "r²SCAN": -5.56, "PBEsol": -5.02}, "core's_part_of_a_in_HSE06_MHz": 1.28, "axial_b_MHz": {"HSE06": -1.83, "DD-PBE0": -1.86, "r²SCAN": -2.15, "PBEsol": -2.22}, "principal_values_in_HSE06_MHz": [-8.69, -3.28, -3.11], "axis_of_b_in_HSE06": "-0.53 0.01 0.85", "quadrupole_coupling_eQVzz/h_MHz": {"HSE06": 1.03, "DD-PBE0": 1.03, "r²SCAN": 1.07, "PBEsol": 1.02}, "η_in_HSE06": 0.84}], "agreement_between_methods": {"about": "Each is against HSE06. The overlap is 1 − Σ|s − s′|/Σ(|s| + |s′|) over all atoms, and is 1 where their spins are the same. The counts and the mean are over the shells above that have a principal value of 5 MHz or more in HSE06, and the mean is of the changes' sizes, in the principal value whose axis lies nearest to that of HSE06's largest. DD-PBE0 has nearly HSE06's share of exact exchange in this host, so their agreement is little test.", "DD-PBE0": {"overlap_of_the_atoms'_spins": 0.99, "shells_with_the_same_sign_of_a": "8 of 8", "same_strongest_shell": true, "mean_change_in_the_largest_principal_value_percent": 2}, "r²SCAN": {"overlap_of_the_atoms'_spins": 0.97, "shells_with_the_same_sign_of_a": "8 of 8", "same_strongest_shell": true, "mean_change_in_the_largest_principal_value_percent": 14}, "PBEsol": {"overlap_of_the_atoms'_spins": 0.92, "shells_with_the_same_sign_of_a": "8 of 8", "same_strongest_shell": true, "mean_change_in_the_largest_principal_value_percent": 14}}, "host_crystal": {"space_group": "P2_1/c", "primitive_cell_Å": ["5.1136 0.0000 -0.0068", "0.0000 5.1816 0.0000", "-0.8647 0.0000 5.2237"], "supercell_matrix": [[-1, 2, -1], [1, 2, 1], [2, -1, -1]], "nearest_image_Å": 12.4}, "run_times": ["a rough start in PBEsol or PBEsol+U, an HSE06 relaxation, and the couplings in HSE06 and then in the three other methods, in VASP (144 atoms): 8,719 s on 16 vCPUs (AMD EPYC)."]}